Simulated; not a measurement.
{"formula": "CrB2", "space_group": "P6/mmm", "property": "optical response and colour of a metal", "method": {"name": "r²SCAN", "program": "dft", "known_error": "In our tests on 21 metals, its reflectance near 633 nm missed the measured one by 4 percentage points in the median, but by 19 to 28 in copper, TiN and AuAl₂, and in an earlier test by 38 in VN."}, "notes": ["The spectrum is that of independent particles, without local fields or spin–orbit coupling. The free electrons' damping isn't calculated, but taken as 0.1 eV. The transitions between bands are smeared by 0.1 eV, and their lifetimes, which would smooth peaks and dips, are left out.", "A reflectance is a flat surface's at normal incidence, and the colour is that of its mirror reflection in daylight. They and ε are means over polarisations. The film is free-standing and has that mean ε, and the sunlight is AM1.5G. The sphere is far smaller than the wavelength, and a value for a range is a mean over photon energy.", "These are the figures of the magnetic order that is given, and can change much with that order. The plasma energy and colour can be far off if the moments are false. Its magnetic order, with its orbitals, has less symmetry than the structure, and so adds to any difference between polarisations. Domains, or warmth, would average that part out.", "The lowest plasmon is taken as the first energy at which ε₁ rises through zero with an ε₂ under 2, or under 5 if that zero is sharp. The strongest peak of energy loss can lie far higher. Over 8 eV ε₁ often grazes zero, so the plasmon can be many eV wide, and another zero could have counted. Its energy hasn't been tested against measurement.", "The remaining notes are on the crystal's structure and ground state.", "A non-collinear magnetic order, of which none was calculated, may be lower.", "r²SCAN can give a metal moments that are too large, or that the real one lacks, and can choose the wrong order."], "caution": "The crystal's structure or ground state is in some doubt; see the notes after the results.", "structure": {"cell": {"a": 2.964, "c": 3.082}, "sites": [["Cr", "1a", 0, 0, 0], ["B", "2d", "1/3", "2/3", 0.5]], "relaxed_in": "r²SCAN", "starting_structure": "a measured one from the Crystallography Open Database"}, "values": {"unscreened_plasma_energy_of_free_electrons_eV": 4.21, "polarisation_of_plasmon_and_onset": "along c", "lowest_plasmon_eV": 11.18, "interband_onset_eV": null, "reflectance_percent": {"450 nm": 49, "550 nm": 52, "633 nm": 55, "650 nm": 55}, "permittivity_at_633_nm": {"ε1": 0.77, "ε2": 24}, "interband_ε2": {"0.5 eV": 25, "0.75 eV": 32, "1 eV": 30, "1.25 eV": 27, "1.5 eV": 24, "2 eV": 23, "3 eV": 12, "5 eV": 8.5}, "colour_CIELAB": {"L*": 77, "a*": 2, "b*": 4, "C*": 5}, "sunlight_absorbed_by_an_opaque_piece_percent": 45, "daylight_through_a_10_nm_film_percent": 24, "width_of_hyperbolic_range_eV": null, "absorption_of_a_small_sphere_in_water_um2_per_um3": {"400 to 700 nm": 15, "700 to 1350 nm": 5.0}, "mean_interband_ε2_from_800_to_2500_nm": 28}, "ground_state": {"method": "r²SCAN", "program": "dft", "energy_above_hull_meV_per_atom": 0, "magnetic_order": "antiferromagnetic"}, "notes_on_the_results": {"notes": ["The free electrons' plasma energy is 4.21 eV (3.8 across c and 5.0 along c). The plasmon is given for light polarised along c, where the crystal conducts best. That polarisation's ε₁ first rises through zero at 1.20 eV, but with an ε₂ of 25 that is too damped to count as a plasmon. The lowest zero that is sharp, or has little loss, is the plasmon at 11.18 eV.", "Up to 8 eV, the mean ε₂ of the transitions between bands has a local peak of 33 at 0.8 eV. For light polarised along c, the ε₂ of the transitions between bands is already over 1 at 0.3 eV, the lowest energy that is looked at, so no onset is given. A clear window, in which it stays under 1 just above the plasmon, is looked for only where the plasmon lies under 5 eV.", "At 633 nm, by axis, ε is 2.9 + 20i across c and −3.6 + 32i along c. Depending on the polarisation, it reflects 52% across c and 63% along c, a contrast of 12 points by the unrounded values.", "The absorption of a small sphere of it in water has no strong, clear peak between 0.5 and 5 eV, but rises to 49 μm² per μm³ by 5 eV. The sphere's plasmon needs ε₁ near −3.5 and a small ε₂.", "From 1.91 eV to 3.74 eV, ε₁ is negative for one polarisation and positive for another, and that is the widest of several such stretches. But to count as hyperbolic it has to be larger in size than ε₂ in both, and no such range is 0.05 eV wide. Within that stretch it comes nearest at 3.31 eV, where ε is 2.3 + 12i across c and −3.1 + 15i along c.", "The order of its spins splits polarisations that the structure makes alike, so its contrast between polarisations and any hyperbolic range may owe something to that order, and aren't given as values.", "The remaining notes are on the crystal's structure and ground state.", "In its magnetic order, a distortion strains the crystal by up to 0.5%, which is averaged out in the structure that is given."]}, "run_times": {"this_property": ["r²SCAN single point with independent-particle optics (6 atoms, 1,848 k-points, 28 empty bands, spin-polarised): 17 min on 4 vCPUs (AMD EPYC)."]}}